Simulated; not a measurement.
{"formula": "V2MnPd9", "space_group": "P4/mmm", "property": "plasma frequency and Fermi velocity", "method": {"name": "r²SCAN", "program": "The DFT code and BoltzTraP2 26.3.1", "known_error": "In our tests on 28 metals, its plasma frequencies missed the measured ones by 13% in the median and were mostly too high, most of all in the magnets Fe and FeSn, at 1.7 and 2.6 times the measured."}, "notes": ["BoltzTraP2 interpolated the bands from 918 irreducible k-points. The sums over the Fermi surface are at 300 K, without spin–orbit coupling. The plasma frequency is Drude's, unscreened. All electrons are taken to have one mean free path λ, which isn't calculated. Correlations that make electrons heavier are left out.", "These are the figures of the magnetic order that is given, and can change much with that order.", "The remaining notes are on the crystal's structure and ground state.", "r²SCAN can give a metal moments that are too large, or that the real one lacks, and can choose the wrong order."], "structure": {"cell": {"a": 3.867, "c": 11.78}, "sites": [["V", "2g", 0, 0, 0.3295], ["Mn", "1a", 0, 0, 0], ["Pd", "1c", 0.5, 0.5, 0], ["Pd", "2e", 0, 0.5, 0.5], ["Pd", "2h", 0.5, 0.5, 0.3358], ["Pd", "4i", 0, 0.5, 0.1718]], "relaxed_in": "r²SCAN", "starting_structure": "a calculated one from the Alexandria database"}, "values": {"plasma_frequency_eV": 3.42, "rms_fermi_velocity_1e5_m_per_s": 2.92, "resistivity_times_mean_free_path_1e-16_ohm_m2": 13.6, "lowest_plasma_frequency_eV": 1.93, "highest_plasma_frequency_eV": 3.97, "resistivity_times_mean_free_path_along_best_axis_1e-16_ohm_m2": 10.5, "resistivity_times_mean_free_path_along_worst_axis_1e-16_ohm_m2": 31.8}, "ground_state": {"method": "r²SCAN", "program": "dft", "energy_above_hull_meV_per_atom": 6, "magnetic_order": "antiferromagnetic"}, "notes_on_the_results": {"notes": ["The plasma frequency is 3.97 eV in the ab plane and 1.93 along c, with a root mean square of 3.42. On their own k-mesh, these sums have 0.77 states per eV and atom at the Fermi level.", "The resistivity times λ is 10.5 × 10⁻¹⁶ Ω m² in the ab plane and 31.8 along c, with a harmonic mean of 13.6."]}, "run_times": {"this_property": ["r²SCAN single point with band energies, 18 runs (24 atoms, 243 k-points, spin-polarised): from 38 s (bands at 65 k-points) to 2.2 min (bands at 160 k-points) on 16 vCPUs, summing to 29 min.", "BoltzTraP2, band interpolation and Boltzmann transport, 5 runs (24 atoms, 40 bands): from 6 s (30 irreducible k-points) to 18 s (918 irreducible k-points) on 4 vCPUs (AMD EPYC), summing to 46 s.", "Together these used 7.8 vCPU-hours."]}}